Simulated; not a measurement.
{"material": "amorphous Nd₀.₆Si₀.₄O₁.₇ on 4H-SiC", "family": "amorphous insulators on GaN and silicon carbide", "design": {"channel": "4H-SiC", "host": "Nd", "guest": "Si", "share": 0.4, "nitrogen": 0}, "what": "one periodic stack of amorphous Nd₀.₆Si₀.₄O₁.₇ and 4H-SiC(0001), with two interfaces", "formula": "Nd22C120H24O75Si135", "method": "Quenched from the melt with the learned potential PET-MAD, and partly relaxed in r²SCAN (our DFT code) with the channel's inner planes held. The barriers use this stack's line-up, HSE06 edges for the channel, and dielectric-dependent PBE0 edges for the vibrating glass. The channel is two mirrored halves, whose backs are capped with hydrogen and face each other across a gap.", "check_against_measurements": {"summary": "Barriers for holes were compared with 18 photoemission values from three groups, mostly of simple oxides on GaN. A change of insulator within one group's values was 0.63 eV off, against 1.03 eV for predicting no change, but among the metal oxides alone it was hardly better than predicting no change. Barriers for electrons failed the same check (1.6 eV off, no better than no change), and oxynitrides, the interface's own dipole and the other properties are unchecked.", "properties": {"barrier for holes": {"bar": "missed, with an error in a change of 0.63 eV, where 0.5 was allowed and predicting no change gives 1.03", "least_change_taken_as_resolved": "0.65 eV"}}, "failed": {"barrier for electrons": "an error in a change of 1.63 eV, against a bar of 0.50 and 1.60 for predicting no change"}}, "known_limit": "Against 12 measured cases on GaN and SiC, ten of this method's conduction edges were within about 0.8 eV, as often high as low. MgO's was about 3 eV too low, and that of an oxide of Al and Ti 1.5 eV too high. So a change in the barrier for electrons between insulators was no better than predicting none. Where our DFT code holds a lanthanide's 4f shell in the core, it uses pslibrary's PAW files with an added f projector. That projector was set by agreement with VASP, so a repeat in VASP isn't wholly independent.", "caveats": ["The learned potential treated Nd as La. DFT has Nd with its 4f shell in the core, so the edges leave out any 4f levels.", "By our own rule, a cell is partly crystallised if its cations' strongest Bragg peak is over half a perfect crystal's. Glassy ones have 0.15 to 0.4 of it, and some lie between.", "The hybrid's gaps of these glasses can miss those of real films by about 2 eV either way. Silica's is 9.9 eV against a measured 8.9 (Afanas'ev and Stesmans, 2000), and MgO's barriers on GaN are 2.3 eV for holes and 0.1 for electrons, against a measured 1.2 and 2.8 (Supardan and colleagues, 2019)."], "quench_ps": 13.8, "partly_crystallised": false, "strongest_bragg_peak_of_the_cations": 0.23, "barriers_ev": {"electrons": 3.163, "holes": 0.223}, "r2scan_gap_at_one_k_point_ev": 0.952, "largest_force_left_ev_angstrom": 0.221, "structure_from_learned_potential": {"lattice_angstrom": [[9.228, 5.328, 0.0], [-9.228, 5.328, 0.0], [0.0, 0.0, 47.17]], "sites_fractional": [["Si", 0.9996, 0.5003, 0.5789], ["Si", 0.1673, 0.8339, 0.5806], ["Si", 0.003, 0.0024, 0.5792], ["Si", 0.1666, 0.3316, 0.5807], ["Si", 0.3327, 0.668, 0.5796], ["Si", 0.3326, 0.1697, 0.5805], ["Si", 0.5005, 0.5032, 0.5823], ["Si", 0.6674, 0.8398, 0.5824], ["Si", 0.4946, 0.9975, 0.5809], ["Si", 0.6691, 0.3374, 0.5816], ["Si", 0.8331, 0.666, 0.5793], ["Si", 0.8331, 0.1647, 0.5825], ["C", 0.1658, 0.6674, 0.5669], ["C", 0.3317, 0.002, 0.5676], ["C", 0.1678, 0.1687, 0.5663], ["C", 0.332, 0.5, 0.5684], ["C", 0.5003, 0.8345, 0.5674], ["C", 0.5017, 0.3354, 0.5688], ["C", 0.6672, 0.6711, 0.5689], ["C", 0.8346, 0.0014, 0.5679], ["C", 0.6656, 0.1666, 0.5698], ["C", 0.8327, 0.4996, 0.5663], ["C", 0.0007, 0.8336, 0.5679], ["C", 0.9991, 0.3319, 0.5686], ["Si", 0.1665, 0.667, 0.527], ["Si", 0.333, 0.0004, 0.5274], ["Si", 0.167, 0.1673, 0.5268], ["Si", 0.3331, 0.4998, 0.5277], ["Si", 0.5004, 0.8335, 0.5274], ["Si", 0.5005, 0.3337, 0.5279], ["Si", 0.6664, 0.6677, 0.528], ["Si", 0.8332, 0.0002, 0.5276], ["Si", 0.6664, 0.1666, 0.5282], ["Si", 0.8328, 0.4996, 0.5268], ["Si", 0.0003, 0.8333, 0.5273], ["Si", 0.9997, 0.3325, 0.5276], ["C", 0.1667, 0.5, 0.5144], ["C", 0.3333, 0.8333, 0.5144], ["C", 0.1667, 1.0, 0.5144], ["C", 0.3333, 0.3333, 0.5144], ["C", 0.5, 0.6667, 0.5144], ["C", 0.5, 0.1667, 0.5144], ["C", 0.6667, 0.5, 0.5144], ["C", 0.8333, 0.8333, 0.5144], ["C", 0.6667, 1.0, 0.5144], ["C", 0.8333, 0.3333, 0.5144], ["C", 0.0, 0.6667, 0.5144], ["C", 0.0, 0.1667, 0.5144], ["Si", 0.1667, 0.5, 0.4742], ["Si", 0.3333, 0.8333, 0.4742], ["Si", 0.1667, 1.0, 0.4742], ["Si", 0.3333, 0.3333, 0.4742], ["Si", 0.5, 0.6667, 0.4742], ["Si", 0.5, 0.1667, 0.4742], ["Si", 0.6667, 0.5, 0.4742], ["Si", 0.8333, 0.8333, 0.4742], ["Si", 0.6667, 1.0, 0.4742], ["Si", 0.8333, 0.3333, 0.4742], ["Si", 0.0, 0.6667, 0.4742], ["Si", 0.0, 0.1667, 0.4742], ["C", 0.1667, 0.6667, 0.4608], ["C", 0.3333, 0.0, 0.4608], ["C", 0.1667, 0.1667, 0.4608], ["C", 0.3333, 0.5, 0.4608], ["C", 0.5, 0.8333, 0.4608], ["C", 0.5, 0.3333, 0.4608], ["C", 0.6667, 0.6667, 0.4608], ["C", 0.8333, 0.0, 0.4608], ["C", 0.6667, 0.1667, 0.4608], ["C", 0.8333, 0.5, 0.4608], ["C", 0.0, 0.8333, 0.4608], ["C", 0.0, 0.3333, 0.4608], ["Si", 0.1667, 0.6667, 0.4208], ["Si", 0.3333, 0.0, 0.4208], ["Si", 0.1667, 0.1667, 0.4208], ["Si", 0.3333, 0.5, 0.4208], ["Si", 0.5, 0.8333, 0.4208], ["Si", 0.5, 0.3333, 0.4208], ["Si", 0.6667, 0.6667, 0.4208], ["Si", 0.8333, 0.0, 0.4208], ["Si", 0.6667, 0.1667, 0.4208], ["Si", 0.8333, 0.5, 0.4208], ["Si", 0.0, 0.8333, 0.4208], ["Si", 0.0, 0.3333, 0.4208], ["C", 1.0, 0.5, 0.4076], ["C", 0.1667, 0.8333, 0.4076], ["C", 0.0, 0.0, 0.4076], ["C", 0.1667, 0.3333, 0.4076], ["C", 0.3333, 0.6667, 0.4076], ["C", 0.3333, 0.1667, 0.4076], ["C", 0.5, 0.5, 0.4076], ["C", 0.6667, 0.8333, 0.4076], ["C", 0.5, 1.0, 0.4076], ["C", 0.6667, 0.3333, 0.4076], ["C", 0.8333, 0.6667, 0.4076], ["C", 0.8333, 0.1667, 0.4076], ["Si", 1.0, 0.5, 0.3675], ["Si", 0.1667, 0.8333, 0.3675], ["Si", 0.0, 0.0, 0.3675], ["Si", 0.1667, 0.3333, 0.3675], ["Si", 0.3333, 0.6667, 0.3675], ["Si", 0.3333, 0.1667, 0.3675], ["Si", 0.5, 0.5, 0.3675], ["Si", 0.6667, 0.8333, 0.3675], ["Si", 0.5, 1.0, 0.3675], ["Si", 0.6667, 0.3333, 0.3675], ["Si", 0.8333, 0.6667, 0.3675], ["Si", 0.8333, 0.1667, 0.3675], ["C", 0.1667, 0.6667, 0.3541], ["C", 0.3333, 0.0, 0.3541], ["C", 0.1667, 0.1667, 0.3541], ["C", 0.3333, 0.5, 0.3541], ["C", 0.5, 0.8333, 0.3541], ["C", 0.5, 0.3333, 0.3541], ["C", 0.6667, 0.6667, 0.3541], ["C", 0.8333, 0.0, 0.3541], ["C", 0.6667, 0.1667, 0.3541], ["C", 0.8333, 0.5, 0.3541], ["C", 0.0, 0.8333, 0.3541], ["C", 0.0, 0.3333, 0.3541], ["H", 0.1667, 0.6667, 0.3314], ["H", 0.3333, 0.0, 0.3314], ["H", 0.1667, 0.1667, 0.3314], ["H", 0.3333, 0.5, 0.3314], ["H", 0.5, 0.8333, 0.3314], ["H", 0.5, 0.3333, 0.3314], ["H", 0.6667, 0.6667, 0.3314], ["H", 0.8333, 0.0, 0.3314], ["H", 0.6667, 0.1667, 0.3314], ["H", 0.8333, 0.5, 0.3314], ["H", 0.0, 0.8333, 0.3314], ["H", 0.0, 0.3333, 0.3314], ["Si", 0.9968, 0.4974, 0.998], ["Si", 0.164, 0.8338, 0.0014], ["Si", 0.9994, 0.999, 0.0015], ["Si", 0.1627, 0.3323, 0.0019], ["Si", 0.3312, 0.6628, 0.0017], ["Si", 0.3297, 0.1641, 0.0013], ["Si", 0.4922, 0.4957, 0.0001], ["Si", 0.6637, 0.8319, 0.0072], ["Si", 0.4948, 0.0004, 0.9972], ["Si", 0.6664, 0.3348, 0.9979], ["Si", 0.8315, 0.6704, 0.0005], ["Si", 0.8301, 0.1666, 0.9986], ["C", 0.1648, 0.6659, 0.0122], ["C", 0.3313, 0.9992, 0.0138], ["C", 0.1641, 0.1665, 0.0141], ["C", 0.3305, 0.4979, 0.0148], ["C", 0.4972, 0.834, 0.0125], ["C", 0.4978, 0.3324, 0.0122], ["C", 0.6602, 0.6626, 0.0133], ["C", 0.8319, 0.9991, 0.0128], ["C", 0.663, 0.1656, 0.0117], ["C", 0.8324, 0.5015, 0.0123], ["C", 0.9983, 0.8336, 0.0145], ["C", 0.9963, 0.3323, 0.0131], ["Si", 0.1656, 0.666, 0.0533], ["Si", 0.3335, 0.0003, 0.0537], ["Si", 0.1665, 0.1667, 0.054], ["Si", 0.3327, 0.4993, 0.0543], ["Si", 0.4993, 0.834, 0.054], ["Si", 0.4998, 0.3329, 0.0531], ["Si", 0.6653, 0.6652, 0.0543], ["Si", 0.8336, 0.0005, 0.0541], ["Si", 0.6659, 0.1672, 0.0524], ["Si", 0.8335, 0.4997, 0.0528], ["Si", 0.0002, 0.8333, 0.0541], ["Si", 0.9988, 0.3336, 0.0533], ["C", 0.1667, 0.5, 0.0666], ["C", 0.3333, 0.8333, 0.0666], ["C", 0.1667, 1.0, 0.0666], ["C", 0.3333, 0.3333, 0.0666], ["C", 0.5, 0.6667, 0.0666], ["C", 0.5, 0.1667, 0.0666], ["C", 0.6667, 0.5, 0.0666], ["C", 0.8333, 0.8333, 0.0666], ["C", 0.6667, 1.0, 0.0666], ["C", 0.8333, 0.3333, 0.0666], ["C", 0.0, 0.6667, 0.0666], ["C", 0.0, 0.1667, 0.0666], ["Si", 0.1667, 0.5, 0.1068], ["Si", 0.3333, 0.8333, 0.1068], ["Si", 0.1667, 1.0, 0.1068], ["Si", 0.3333, 0.3333, 0.1068], ["Si", 0.5, 0.6667, 0.1068], ["Si", 0.5, 0.1667, 0.1068], ["Si", 0.6667, 0.5, 0.1068], ["Si", 0.8333, 0.8333, 0.1068], ["Si", 0.6667, 1.0, 0.1068], ["Si", 0.8333, 0.3333, 0.1068], ["Si", 0.0, 0.6667, 0.1068], ["Si", 0.0, 0.1667, 0.1068], ["C", 0.1667, 0.6667, 0.1201], ["C", 0.3333, 0.0, 0.1201], ["C", 0.1667, 0.1667, 0.1201], ["C", 0.3333, 0.5, 0.1201], ["C", 0.5, 0.8333, 0.1201], ["C", 0.5, 0.3333, 0.1201], ["C", 0.6667, 0.6667, 0.1201], ["C", 0.8333, 0.0, 0.1201], ["C", 0.6667, 0.1667, 0.1201], ["C", 0.8333, 0.5, 0.1201], ["C", 0.0, 0.8333, 0.1201], ["C", 0.0, 0.3333, 0.1201], ["Si", 0.1667, 0.6667, 0.1601], ["Si", 0.3333, 0.0, 0.1601], ["Si", 0.1667, 0.1667, 0.1601], ["Si", 0.3333, 0.5, 0.1601], ["Si", 0.5, 0.8333, 0.1601], ["Si", 0.5, 0.3333, 0.1601], ["Si", 0.6667, 0.6667, 0.1601], ["Si", 0.8333, 0.0, 0.1601], ["Si", 0.6667, 0.1667, 0.1601], ["Si", 0.8333, 0.5, 0.1601], ["Si", 0.0, 0.8333, 0.1601], ["Si", 0.0, 0.3333, 0.1601], ["C", 1.0, 0.5, 0.1734], ["C", 0.1667, 0.8333, 0.1734], ["C", 0.0, 0.0, 0.1734], ["C", 0.1667, 0.3333, 0.1734], ["C", 0.3333, 0.6667, 0.1734], ["C", 0.3333, 0.1667, 0.1734], ["C", 0.5, 0.5, 0.1734], ["C", 0.6667, 0.8333, 0.1734], ["C", 0.5, 1.0, 0.1734], ["C", 0.6667, 0.3333, 0.1734], ["C", 0.8333, 0.6667, 0.1734], ["C", 0.8333, 0.1667, 0.1734], ["Si", 1.0, 0.5, 0.2135], ["Si", 0.1667, 0.8333, 0.2135], ["Si", 0.0, 0.0, 0.2135], ["Si", 0.1667, 0.3333, 0.2135], ["Si", 0.3333, 0.6667, 0.2135], ["Si", 0.3333, 0.1667, 0.2135], ["Si", 0.5, 0.5, 0.2135], ["Si", 0.6667, 0.8333, 0.2135], ["Si", 0.5, 1.0, 0.2135], ["Si", 0.6667, 0.3333, 0.2135], ["Si", 0.8333, 0.6667, 0.2135], ["Si", 0.8333, 0.1667, 0.2135], ["C", 0.1667, 0.6667, 0.2269], ["C", 0.3333, 0.0, 0.2269], ["C", 0.1667, 0.1667, 0.2269], ["C", 0.3333, 0.5, 0.2269], ["C", 0.5, 0.8333, 0.2269], ["C", 0.5, 0.3333, 0.2269], ["C", 0.6667, 0.6667, 0.2269], ["C", 0.8333, 0.0, 0.2269], ["C", 0.6667, 0.1667, 0.2269], ["C", 0.8333, 0.5, 0.2269], ["C", 0.0, 0.8333, 0.2269], ["C", 0.0, 0.3333, 0.2269], ["H", 0.1667, 0.6667, 0.2496], ["H", 0.3333, 0.0, 0.2496], ["H", 0.1667, 0.1667, 0.2496], ["H", 0.3333, 0.5, 0.2496], ["H", 0.5, 0.8333, 0.2496], ["H", 0.5, 0.3333, 0.2496], ["H", 0.6667, 0.6667, 0.2496], ["H", 0.8333, 0.0, 0.2496], ["H", 0.6667, 0.1667, 0.2496], ["H", 0.8333, 0.5, 0.2496], ["H", 0.0, 0.8333, 0.2496], ["H", 0.0, 0.3333, 0.2496], ["O", 0.8313, 0.1524, 0.6173], ["O", 0.8424, 0.9701, 0.6599], ["O", 0.0274, 0.3161, 0.7355], ["O", 0.3232, 0.6829, 0.6143], ["O", 0.4708, 0.9814, 0.904], ["O", 0.4973, 0.5992, 0.8621], ["Si", 0.163, 0.162, 0.6291], ["Nd", 0.8574, 0.5663, 0.9339], ["O", 0.3679, 0.5295, 0.6767], ["O", 0.9499, 0.8876, 0.8111], ["O", 0.885, 0.5486, 0.6607], ["O", 0.8238, 0.6936, 0.9672], ["Nd", 0.3306, 0.1, 0.8356], ["O", 0.1344, 0.5533, 0.7063], ["O", 0.2851, 0.5, 0.9202], ["O", 0.3751, 0.7355, 0.7812], ["O", 0.9571, 0.0367, 0.7655], ["Nd", 0.9682, 0.2785, 0.926], ["O", 0.0167, 0.4365, 0.8845], ["Si", 0.2495, 0.577, 0.7914], ["O", 0.313, 0.1745, 0.6155], ["O", 0.074, 0.6846, 0.9071], ["O", 0.2664, 0.4467, 0.7763], ["Nd", 0.772, 0.385, 0.8597], ["O", 0.3101, 0.8984, 0.8192], ["Nd", 0.8984, 0.0036, 0.8476], ["O", 0.1578, 0.8508, 0.9659], ["Si", 0.4102, 0.253, 0.7175], ["O", 0.6727, 0.8685, 0.6169], ["O", 0.3265, 0.2224, 0.8896], ["Nd", 0.7882, 0.6104, 0.7223], ["O", 0.7395, 0.1911, 0.9025], ["O", 0.9862, 0.4988, 0.6141], ["O", 0.4408, 0.1708, 0.7432], ["O", 0.2525, 0.24, 0.7194], ["O", 0.7491, 0.9933, 0.717], ["O", 0.8401, 0.4103, 0.7195], ["O", 0.2686, 0.6828, 0.8765], ["O", 0.2121, 0.089, 0.7903], ["Si", 0.3219, 0.4912, 0.9521], ["Si", 0.6139, 0.0603, 0.8833], ["Nd", 0.3211, 0.9332, 0.7676], ["O", 0.3092, 0.7852, 0.6616], ["O", 0.6656, 0.3448, 0.9636], ["Si", 0.983, 0.4007, 0.7119], ["O", 0.9539, 0.8466, 0.7042], ["Nd", 0.9926, 0.2758, 0.7845], ["O", 0.0536, 0.836, 0.7665], ["O", 0.5177, 0.4271, 0.7252], ["O", 0.7123, 0.5488, 0.8371], ["O", 0.1804, 0.3489, 0.9667], ["Nd", 0.5071, 0.4309, 0.66], ["Si", 0.1612, 0.0922, 0.8934], ["O", 0.4843, 0.932, 0.7354], ["Si", 0.0934, 0.6124, 0.8773], ["Nd", 0.9298, 0.6455, 0.8027], ["O", 0.9999, 0.6194, 0.8514], ["Nd", 0.9945, 0.0954, 0.707], ["O", 0.0265, 0.0157, 0.614], ["O", 0.6367, 0.0223, 0.6613], ["O", 0.5264, 0.1777, 0.7981], ["O", 0.4704, 0.9832, 0.9637], ["O", 0.1679, 0.995, 0.9207], ["Nd", 0.3156, 0.4979, 0.7271], ["O", 0.7343, 0.1646, 0.7656], ["Nd", 0.252, 0.4167, 0.8627], ["O", 0.691, 0.6511, 0.676], ["Si", 0.5643, 0.5598, 0.8347], ["O", 0.0208, 0.0046, 0.9666], ["Si", 0.7476, 0.0141, 0.6395], ["O", 0.3071, 0.1423, 0.9659], ["O", 0.4652, 0.9725, 0.6153], ["O", 0.1069, 0.9917, 0.8658], ["O", 0.1821, 0.8302, 0.6159], ["O", 0.6968, 0.3675, 0.6169], ["Nd", 0.5133, 0.2165, 0.9235], ["O", 0.5846, 0.6774, 0.8104], ["O", 0.4343, 0.388, 0.8274], ["O", 0.0479, 0.2202, 0.8337], ["O", 0.9991, 0.4949, 0.9635], ["O", 0.6627, 0.954, 0.8698], ["Si", 0.3279, 0.8291, 0.6294], ["O", 0.1614, 0.3084, 0.6161], ["Nd", 0.582, 0.7953, 0.6863], ["Si", 0.8489, 0.5085, 0.6285], ["O", 0.4661, 0.4907, 0.9649], ["O", 0.8034, 0.2991, 0.8143], ["O", 0.8404, 0.1601, 0.965], ["O", 0.4728, 0.225, 0.6884], ["O", 0.5618, 0.1435, 0.861], ["Nd", 0.6489, 0.8808, 0.7618], ["O", 0.0483, 0.1496, 0.8993], ["O", 0.1531, 0.1446, 0.662], ["O", 0.4997, 0.5081, 0.6159], ["O", 0.9654, 0.3058, 0.6831], ["O", 0.0853, 0.5451, 0.785], ["Nd", 0.9408, 0.8178, 0.6583], ["O", 0.647, 0.0061, 0.8092], ["O", 0.6815, 0.4225, 0.9038], ["O", 0.5586, 0.6935, 0.7304], ["O", 0.7395, 0.5441, 0.7703], ["Nd", 0.5045, 0.3772, 0.7782], ["Si", 0.1586, 0.9974, 0.9541], ["Nd", 0.1599, 0.5126, 0.6579], ["O", 0.2593, 0.5586, 0.8255], ["Nd", 0.6386, 0.1388, 0.712], ["O", 0.3366, 0.6426, 0.9668], ["Si", 0.671, 0.1619, 0.7973], ["Nd", 0.4565, 0.7992, 0.8353], ["O", 0.8443, 0.6501, 0.6141], ["Si", 0.0441, 0.9695, 0.7823], ["Nd", 0.3109, 0.7751, 0.9249]]}, "structure_after_r2scan": {"lattice_angstrom": [[9.228, 5.328, 0.0], [-9.228, 5.328, 0.0], [0.0, 0.0, 47.17]], "sites_fractional": [["Si", 0.0004, 0.4986, 0.5791], ["Si", 0.1662, 0.8323, 0.5802], ["Si", 0.0017, 0.9994, 0.5791], ["Si", 0.1658, 0.3282, 0.5816], ["Si", 0.3319, 0.6664, 0.58], ["Si", 0.3321, 0.1673, 0.5808], ["Si", 0.5003, 0.5003, 0.5828], ["Si", 0.6666, 0.8371, 0.5823], ["Si", 0.4934, 0.9953, 0.5814], ["Si", 0.6701, 0.3366, 0.5823], ["Si", 0.8337, 0.6645, 0.5799], ["Si", 0.8319, 0.1614, 0.5831], ["C", 0.1655, 0.6656, 0.5667], ["C", 0.3316, 0.0007, 0.5674], ["C", 0.1672, 0.1667, 0.5664], ["C", 0.3313, 0.498, 0.5688], ["C", 0.4995, 0.8326, 0.5675], ["C", 0.5019, 0.3332, 0.5689], ["C", 0.6672, 0.6687, 0.569], ["C", 0.834, 0.9995, 0.5677], ["C", 0.6651, 0.165, 0.5702], ["C", 0.8333, 0.4984, 0.5665], ["C", 0.9996, 0.8315, 0.5674], ["C", 0.9988, 0.3295, 0.5689], ["Si", 0.1664, 0.6665, 0.5272], ["Si", 0.3331, 0.0004, 0.5276], ["Si", 0.1669, 0.1671, 0.5271], ["Si", 0.3328, 0.4994, 0.5282], ["Si", 0.5002, 0.8332, 0.5277], ["Si", 0.5006, 0.3332, 0.5283], ["Si", 0.6665, 0.6674, 0.5283], ["Si", 0.8331, 0.9999, 0.5278], ["Si", 0.6662, 0.1663, 0.5286], ["Si", 0.8328, 0.4994, 0.5271], ["Si", 1.0, 0.8329, 0.5274], ["Si", 0.9997, 0.3319, 0.5281], ["C", 0.1667, 0.5, 0.5144], ["C", 0.3333, 0.8333, 0.5144], ["C", 0.1667, 1.0, 0.5144], ["C", 0.3333, 0.3333, 0.5144], ["C", 0.5, 0.6667, 0.5144], ["C", 0.5, 0.1667, 0.5144], ["C", 0.6667, 0.5, 0.5144], ["C", 0.8333, 0.8333, 0.5144], ["C", 0.6667, 1.0, 0.5144], ["C", 0.8333, 0.3333, 0.5144], ["C", 0.0, 0.6667, 0.5144], ["C", 0.0, 0.1667, 0.5144], ["Si", 0.1667, 0.5, 0.4742], ["Si", 0.3333, 0.8333, 0.4742], ["Si", 0.1667, 1.0, 0.4742], ["Si", 0.3333, 0.3333, 0.4742], ["Si", 0.5, 0.6667, 0.4742], ["Si", 0.5, 0.1667, 0.4742], ["Si", 0.6667, 0.5, 0.4742], ["Si", 0.8333, 0.8333, 0.4742], ["Si", 0.6667, 1.0, 0.4742], ["Si", 0.8333, 0.3333, 0.4742], ["Si", 0.0, 0.6667, 0.4742], ["Si", 0.0, 0.1667, 0.4742], ["C", 0.1667, 0.6667, 0.4608], ["C", 0.3333, 0.0, 0.4608], ["C", 0.1667, 0.1667, 0.4608], ["C", 0.3333, 0.5, 0.4608], ["C", 0.5, 0.8333, 0.4608], ["C", 0.5, 0.3333, 0.4608], ["C", 0.6667, 0.6667, 0.4608], ["C", 0.8333, 0.0, 0.4608], ["C", 0.6667, 0.1667, 0.4608], ["C", 0.8333, 0.5, 0.4608], ["C", 0.0, 0.8333, 0.4608], ["C", 0.0, 0.3333, 0.4608], ["Si", 0.1667, 0.6667, 0.4208], ["Si", 0.3333, 0.0, 0.4208], ["Si", 0.1667, 0.1667, 0.4208], ["Si", 0.3333, 0.5, 0.4208], ["Si", 0.5, 0.8333, 0.4208], ["Si", 0.5, 0.3333, 0.4208], ["Si", 0.6667, 0.6667, 0.4208], ["Si", 0.8333, 0.0, 0.4208], ["Si", 0.6667, 0.1667, 0.4208], ["Si", 0.8333, 0.5, 0.4208], ["Si", 0.0, 0.8333, 0.4208], ["Si", 0.0, 0.3333, 0.4208], ["C", 1.0, 0.5, 0.4076], ["C", 0.1667, 0.8333, 0.4076], ["C", 0.0, 0.0, 0.4076], ["C", 0.1667, 0.3333, 0.4076], ["C", 0.3333, 0.6667, 0.4076], ["C", 0.3333, 0.1667, 0.4076], ["C", 0.5, 0.5, 0.4076], ["C", 0.6667, 0.8333, 0.4076], ["C", 0.5, 1.0, 0.4076], ["C", 0.6667, 0.3333, 0.4076], ["C", 0.8333, 0.6667, 0.4076], ["C", 0.8333, 0.1667, 0.4076], ["Si", 1.0, 0.5, 0.3675], ["Si", 0.1667, 0.8333, 0.3675], ["Si", 0.0, 0.0, 0.3675], ["Si", 0.1667, 0.3333, 0.3675], ["Si", 0.3333, 0.6667, 0.3675], ["Si", 0.3333, 0.1667, 0.3675], ["Si", 0.5, 0.5, 0.3675], ["Si", 0.6667, 0.8333, 0.3675], ["Si", 0.5, 1.0, 0.3675], ["Si", 0.6667, 0.3333, 0.3675], ["Si", 0.8333, 0.6667, 0.3675], ["Si", 0.8333, 0.1667, 0.3675], ["C", 0.1667, 0.6667, 0.3541], ["C", 0.3333, 0.0, 0.3541], ["C", 0.1667, 0.1667, 0.3541], ["C", 0.3333, 0.5, 0.3541], ["C", 0.5, 0.8333, 0.3541], ["C", 0.5, 0.3333, 0.3541], ["C", 0.6667, 0.6667, 0.3541], ["C", 0.8333, 0.0, 0.3541], ["C", 0.6667, 0.1667, 0.3541], ["C", 0.8333, 0.5, 0.3541], ["C", 0.0, 0.8333, 0.3541], ["C", 0.0, 0.3333, 0.3541], ["H", 0.1667, 0.6667, 0.3314], ["H", 0.3333, 0.0, 0.3314], ["H", 0.1667, 0.1667, 0.3314], ["H", 0.3333, 0.5, 0.3314], ["H", 0.5, 0.8333, 0.3314], ["H", 0.5, 0.3333, 0.3314], ["H", 0.6667, 0.6667, 0.3314], ["H", 0.8333, 0.0, 0.3314], ["H", 0.6667, 0.1667, 0.3314], ["H", 0.8333, 0.5, 0.3314], ["H", 0.0, 0.8333, 0.3314], ["H", 0.0, 0.3333, 0.3314], ["Si", 0.9996, 0.4988, 0.9977], ["Si", 0.166, 0.8346, 0.0012], ["Si", 0.0018, 0.9998, 0.0008], ["Si", 0.1661, 0.3347, 0.0012], ["Si", 0.3337, 0.6656, 0.0017], ["Si", 0.332, 0.1648, 0.0003], ["Si", 0.4959, 0.4982, 0.0], ["Si", 0.6663, 0.8337, 0.0066], ["Si", 0.498, 0.0027, 0.9968], ["Si", 0.6693, 0.3368, 0.9974], ["Si", 0.8331, 0.671, 0.9996], ["Si", 0.8343, 0.1703, 0.9966], ["C", 0.1669, 0.6673, 0.0124], ["C", 0.3336, 0.0004, 0.0137], ["C", 0.1666, 0.1684, 0.0136], ["C", 0.3328, 0.5, 0.0148], ["C", 0.4997, 0.8359, 0.0127], ["C", 0.4995, 0.3333, 0.012], ["C", 0.663, 0.6648, 0.0135], ["C", 0.8342, 0.0015, 0.0121], ["C", 0.6666, 0.1675, 0.0113], ["C", 0.8347, 0.5029, 0.0123], ["C", 0.9997, 0.8341, 0.0143], ["C", 0.9994, 0.3337, 0.0128], ["Si", 0.1657, 0.6661, 0.053], ["Si", 0.334, 0.0006, 0.0532], ["Si", 0.167, 0.1669, 0.0535], ["Si", 0.3328, 0.4993, 0.054], ["Si", 0.4997, 0.8343, 0.0538], ["Si", 0.4998, 0.3328, 0.0527], ["Si", 0.6657, 0.6655, 0.054], ["Si", 0.8339, 0.001, 0.0536], ["Si", 0.6667, 0.1674, 0.0519], ["Si", 0.8341, 0.5001, 0.0524], ["Si", 0.0003, 0.8332, 0.0536], ["Si", 0.9991, 0.3336, 0.0527], ["C", 0.1667, 0.5, 0.0666], ["C", 0.3333, 0.8333, 0.0666], ["C", 0.1667, 1.0, 0.0666], ["C", 0.3333, 0.3333, 0.0666], ["C", 0.5, 0.6667, 0.0666], ["C", 0.5, 0.1667, 0.0666], ["C", 0.6667, 0.5, 0.0666], ["C", 0.8333, 0.8333, 0.0666], ["C", 0.6667, 1.0, 0.0666], ["C", 0.8333, 0.3333, 0.0666], ["C", 0.0, 0.6667, 0.0666], ["C", 0.0, 0.1667, 0.0666], ["Si", 0.1667, 0.5, 0.1068], ["Si", 0.3333, 0.8333, 0.1068], ["Si", 0.1667, 1.0, 0.1068], ["Si", 0.3333, 0.3333, 0.1068], ["Si", 0.5, 0.6667, 0.1068], ["Si", 0.5, 0.1667, 0.1068], ["Si", 0.6667, 0.5, 0.1068], ["Si", 0.8333, 0.8333, 0.1068], ["Si", 0.6667, 1.0, 0.1068], ["Si", 0.8333, 0.3333, 0.1068], ["Si", 0.0, 0.6667, 0.1068], ["Si", 0.0, 0.1667, 0.1068], ["C", 0.1667, 0.6667, 0.1201], ["C", 0.3333, 0.0, 0.1201], ["C", 0.1667, 0.1667, 0.1201], ["C", 0.3333, 0.5, 0.1201], ["C", 0.5, 0.8333, 0.1201], ["C", 0.5, 0.3333, 0.1201], ["C", 0.6667, 0.6667, 0.1201], ["C", 0.8333, 0.0, 0.1201], ["C", 0.6667, 0.1667, 0.1201], ["C", 0.8333, 0.5, 0.1201], ["C", 0.0, 0.8333, 0.1201], ["C", 0.0, 0.3333, 0.1201], ["Si", 0.1667, 0.6667, 0.1601], ["Si", 0.3333, 0.0, 0.1601], ["Si", 0.1667, 0.1667, 0.1601], ["Si", 0.3333, 0.5, 0.1601], ["Si", 0.5, 0.8333, 0.1601], ["Si", 0.5, 0.3333, 0.1601], ["Si", 0.6667, 0.6667, 0.1601], ["Si", 0.8333, 0.0, 0.1601], ["Si", 0.6667, 0.1667, 0.1601], ["Si", 0.8333, 0.5, 0.1601], ["Si", 0.0, 0.8333, 0.1601], ["Si", 0.0, 0.3333, 0.1601], ["C", 1.0, 0.5, 0.1734], ["C", 0.1667, 0.8333, 0.1734], ["C", 0.0, 0.0, 0.1734], ["C", 0.1667, 0.3333, 0.1734], ["C", 0.3333, 0.6667, 0.1734], ["C", 0.3333, 0.1667, 0.1734], ["C", 0.5, 0.5, 0.1734], ["C", 0.6667, 0.8333, 0.1734], ["C", 0.5, 1.0, 0.1734], ["C", 0.6667, 0.3333, 0.1734], ["C", 0.8333, 0.6667, 0.1734], ["C", 0.8333, 0.1667, 0.1734], ["Si", 1.0, 0.5, 0.2135], ["Si", 0.1667, 0.8333, 0.2135], ["Si", 0.0, 0.0, 0.2135], ["Si", 0.1667, 0.3333, 0.2135], ["Si", 0.3333, 0.6667, 0.2135], ["Si", 0.3333, 0.1667, 0.2135], ["Si", 0.5, 0.5, 0.2135], ["Si", 0.6667, 0.8333, 0.2135], ["Si", 0.5, 1.0, 0.2135], ["Si", 0.6667, 0.3333, 0.2135], ["Si", 0.8333, 0.6667, 0.2135], ["Si", 0.8333, 0.1667, 0.2135], ["C", 0.1667, 0.6667, 0.2269], ["C", 0.3333, 0.0, 0.2269], ["C", 0.1667, 0.1667, 0.2269], ["C", 0.3333, 0.5, 0.2269], ["C", 0.5, 0.8333, 0.2269], ["C", 0.5, 0.3333, 0.2269], ["C", 0.6667, 0.6667, 0.2269], ["C", 0.8333, 0.0, 0.2269], ["C", 0.6667, 0.1667, 0.2269], ["C", 0.8333, 0.5, 0.2269], ["C", 0.0, 0.8333, 0.2269], ["C", 0.0, 0.3333, 0.2269], ["H", 0.1667, 0.6667, 0.2496], ["H", 0.3333, 0.0, 0.2496], ["H", 0.1667, 0.1667, 0.2496], ["H", 0.3333, 0.5, 0.2496], ["H", 0.5, 0.8333, 0.2496], ["H", 0.5, 0.3333, 0.2496], ["H", 0.6667, 0.6667, 0.2496], ["H", 0.8333, 0.0, 0.2496], ["H", 0.6667, 0.1667, 0.2496], ["H", 0.8333, 0.5, 0.2496], ["H", 0.0, 0.8333, 0.2496], ["H", 0.0, 0.3333, 0.2496], ["O", 0.8282, 0.1447, 0.6178], ["O", 0.8418, 0.9568, 0.6593], ["O", 0.0394, 0.3018, 0.7339], ["O", 0.32, 0.6814, 0.6147], ["O", 0.5399, 0.9713, 0.9067], ["O", 0.517, 0.5907, 0.8607], ["Si", 0.1594, 0.151, 0.6297], ["Nd", 0.8847, 0.5776, 0.9339], ["O", 0.3773, 0.534, 0.6759], ["O", 0.9623, 0.8889, 0.8113], ["O", 0.9008, 0.5529, 0.661], ["O", 0.8233, 0.6898, 0.9664], ["Nd", 0.3765, 0.1078, 0.8387], ["O", 0.1439, 0.5455, 0.7065], ["O", 0.3036, 0.5205, 0.9206], ["O", 0.3859, 0.7309, 0.7818], ["O", 0.0037, 0.0492, 0.7649], ["Nd", 0.0036, 0.2977, 0.9242], ["O", 0.0604, 0.4447, 0.8817], ["Si", 0.2558, 0.5724, 0.7911], ["O", 0.3108, 0.1686, 0.6156], ["O", 0.0984, 0.6809, 0.9073], ["O", 0.2684, 0.442, 0.775], ["Nd", 0.8172, 0.3759, 0.8592], ["O", 0.3464, 0.9015, 0.8224], ["Nd", 0.938, 0.013, 0.8477], ["O", 0.1603, 0.8488, 0.9658], ["Si", 0.4326, 0.26, 0.7191], ["O", 0.67, 0.8636, 0.6166], ["O", 0.38, 0.1999, 0.8962], ["Nd", 0.7973, 0.5859, 0.7201], ["O", 0.8108, 0.1751, 0.8949], ["O", 0.9899, 0.4973, 0.6143], ["O", 0.4533, 0.1707, 0.7444], ["O", 0.2742, 0.245, 0.7155], ["O", 0.7619, 0.9882, 0.7168], ["O", 0.8496, 0.3925, 0.717], ["O", 0.2997, 0.7071, 0.875], ["O", 0.2411, 0.0872, 0.7955], ["Si", 0.3327, 0.5009, 0.9524], ["Si", 0.659, 0.0479, 0.881], ["Nd", 0.3502, 0.944, 0.773], ["O", 0.2922, 0.7819, 0.6616], ["O", 0.6722, 0.3484, 0.9635], ["Si", 0.9966, 0.3876, 0.7105], ["O", 0.9489, 0.8309, 0.7048], ["Nd", 0.009, 0.2713, 0.7835], ["O", 0.0905, 0.8408, 0.7703], ["O", 0.531, 0.4319, 0.7294], ["O", 0.7233, 0.5159, 0.837], ["O", 0.1892, 0.3561, 0.966], ["Nd", 0.5021, 0.4264, 0.6606], ["Si", 0.2053, 0.1078, 0.8954], ["O", 0.4999, 0.9383, 0.7382], ["Si", 0.1229, 0.6211, 0.8762], ["Nd", 0.9484, 0.6477, 0.8023], ["O", 0.0201, 0.6215, 0.8513], ["Nd", 0.008, 0.0864, 0.7082], ["O", 0.0241, 0.0076, 0.6137], ["O", 0.6353, 0.0089, 0.6623], ["O", 0.5536, 0.1837, 0.7984], ["O", 0.4782, 0.9867, 0.9631], ["O", 0.1561, 0.9806, 0.9203], ["Nd", 0.3233, 0.4865, 0.7267], ["O", 0.7589, 0.1681, 0.7646], ["Nd", 0.2645, 0.408, 0.8593], ["O", 0.6961, 0.635, 0.6747], ["Si", 0.5772, 0.533, 0.8352], ["O", 0.0246, 0.0041, 0.9662], ["Si", 0.7467, 0.0053, 0.64], ["O", 0.31, 0.1395, 0.9651], ["O", 0.4611, 0.9692, 0.6156], ["O", 0.1506, 0.0257, 0.8656], ["O", 0.1781, 0.8291, 0.6152], ["O", 0.7019, 0.3686, 0.6175], ["Nd", 0.5618, 0.1985, 0.9234], ["O", 0.5874, 0.6208, 0.8062], ["O", 0.4401, 0.3617, 0.8304], ["O", 0.0715, 0.2281, 0.8313], ["O", 0.0053, 0.4976, 0.9633], ["O", 0.6898, 0.939, 0.8627], ["Si", 0.3215, 0.8272, 0.6297], ["O", 0.1589, 0.2995, 0.617], ["Nd", 0.6033, 0.7887, 0.6867], ["Si", 0.855, 0.5087, 0.6293], ["O", 0.4752, 0.5003, 0.9651], ["O", 0.8245, 0.2719, 0.8157], ["O", 0.8507, 0.1719, 0.963], ["O", 0.5113, 0.2485, 0.6904], ["O", 0.5952, 0.1403, 0.8646], ["Nd", 0.6504, 0.8761, 0.7598], ["O", 0.1245, 0.2016, 0.9003], ["O", 0.1464, 0.1181, 0.6621], ["O", 0.4996, 0.4998, 0.6163], ["O", 0.9889, 0.3013, 0.6811], ["O", 0.0903, 0.5391, 0.7858], ["Nd", 0.9449, 0.8119, 0.6588], ["O", 0.6413, 0.9862, 0.8044], ["O", 0.746, 0.4021, 0.9054], ["O", 0.5496, 0.6875, 0.7293], ["O", 0.7725, 0.5414, 0.7683], ["Nd", 0.537, 0.3887, 0.7801], ["Si", 0.1618, 0.9949, 0.9536], ["Nd", 0.1698, 0.5197, 0.6587], ["O", 0.2712, 0.556, 0.8251], ["Nd", 0.6493, 0.1336, 0.7134], ["O", 0.3422, 0.6499, 0.9669], ["Si", 0.6898, 0.1541, 0.7963], ["Nd", 0.4752, 0.7868, 0.8332], ["O", 0.85, 0.6503, 0.6146], ["Si", 0.0762, 0.9752, 0.7846], ["Nd", 0.3393, 0.7745, 0.9227]]}, "definitions": "The barrier for holes is the channel's valence edge less the insulator's, and that for electrons is the insulator's conduction edge less the channel's. By our own rule, the glass's valence edge passes over one filled level for every 20 anions, which in oxides usually puts it 0.2 to 0.7 eV under the highest, and with nitrogen can put it further. Its conduction edge passes over up to as many empty levels that are spread over fewer than ten atoms.", "run_times": ["r²SCAN and HSE06 on the channel's crystal in our DFT code (8 atoms): 8 s on 16 vCPUs (Intel Xeon).", "melt, quench and vibrations of the glass with PET-MAD, 6 runs (100 atoms): 1,886 to 2,344 s each on 4 vCPUs (AMD EPYC).", "r²SCAN relaxation of the glass in our DFT code, 6 runs (100 atoms): 106 to 655 s each on 16 vCPUs (AMD EPYC, Intel Xeon).", "levels of the glass in our DFT code, once with HSE06 and twice with dielectric-dependent PBE0, 6 runs (100 atoms): 160 to 350 s each on 16 vCPUs (AMD EPYC, Intel Xeon).", "melt and quench of the insulator on the channel with PET-MAD, 10 runs (280 atoms): 775 to 2,357 s each on 16 vCPUs (AMD EPYC, Intel Xeon).", "r²SCAN relaxation of the stack in our DFT code, 10 runs (376 atoms): 218 to 390 s each on 16 vCPUs (AMD EPYC, Intel Xeon)."]}